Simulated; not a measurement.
{"formula": "Zr4RhCu", "space_group": "I422", "property": "optical response and colour of a metal", "method": {"name": "r²SCAN", "program": "dft", "known_error": "In our tests on 21 metals, its reflectance near 633 nm missed the measured one by 4 percentage points in the median, but by 19 to 28 in copper, TiN and AuAl₂, and in an earlier test by 38 in VN."}, "notes": ["The spectrum is that of independent particles, without local fields or spin–orbit coupling. The free electrons' damping isn't calculated, but taken as 0.1 eV. The transitions between bands are smeared by 0.1 eV, and their lifetimes, which would smooth peaks and dips, are left out.", "A reflectance is a flat surface's at normal incidence, and the colour is that of its mirror reflection in daylight. They and ε are means over polarisations. The film is free-standing and has that mean ε, and the sunlight is AM1.5G. The sphere is far smaller than the wavelength, and a value for a range is a mean over photon energy. The dip is the lowest clear local minimum from 390 to 750 nm, and its place is only rough.", "The lowest plasmon is taken as the first energy at which ε₁ rises through zero with an ε₂ under 2, or under 5 if that zero is sharp. The strongest peak of energy loss can lie far higher. Over 8 eV ε₁ often grazes zero, so the plasmon can be many eV wide, and another zero could have counted. Its energy hasn't been tested against measurement."], "caution": "The crystal's structure or ground state is in some doubt; see the notes after the results.", "values": {"unscreened_plasma_energy_of_free_electrons_eV": 2.77, "least_unscreened_plasma_energy_over_polarisations_eV": 2.7, "polarisation_of_plasmon_and_onset": "none, as they are those of the mean ε", "lowest_plasmon_eV": 15.7, "interband_onset_eV": null, "reflectance_percent": {"450 nm": 55, "550 nm": 60, "633 nm": 62, "650 nm": 62}, "permittivity_at_633_nm": {"ε1": -6.7, "ε2": 23}, "dip_in_reflectance": {"wavelength_nm": 480, "reflectance_percent": 53}, "interband_ε2": {"0.5 eV": 133, "0.75 eV": 87, "1 eV": 58, "1.25 eV": 38, "1.5 eV": 30, "2 eV": 22, "3 eV": 15, "5 eV": 9.1}, "plasmonic_quality_−ε1/ε2_at_633_nm": 0.29, "colour_CIELAB": {"L*": 81, "a*": 2, "b*": 4, "C*": 4}, "sunlight_absorbed_by_an_opaque_piece_percent": 35, "daylight_through_a_10_nm_film_percent": 22, "width_of_hyperbolic_range_eV": 0.0, "absorption_of_a_small_sphere_in_water_um2_per_um3": {"400 to 700 nm": 15, "700 to 1350 nm": 4.0}, "mean_interband_ε2_from_800_to_2500_nm": 65}, "structure": {"cell": {"a": 6.603, "c": 5.315}, "sites": [["Zr", "8j", 0.3383, 0.8383, 0.25], ["Rh", "2a", 0, 0, 0], ["Cu", "2b", 0, 0, 0.5]], "relaxed_in": "r²SCAN", "starting_structure": "a calculated one, made by putting other elements into a structure from the Materials Project or the Crystallography Open Database and relaxing it with the learned potential PET-OMat"}, "ground_state": {"method": "r²SCAN", "program": "dft", "energy_above_hull_meV_per_atom": 12, "magnetic_order": "none"}, "notes_on_the_results": {"notes": ["The free electrons' plasma energy is 2.77 eV (2.7 across c and 2.9 along c). The mean ε₁ first rises through zero at 0.17 eV, but with an ε₂ of 332 that is too damped to count as a plasmon. The lowest zero that is sharp, or has little loss, is the plasmon at 15.70 eV.", "The mean ε₂ of the transitions between bands is already over 1 at 0.3 eV, the lowest energy that is looked at, so no onset is given. A clear window, in which it stays under 1 just above the plasmon, is looked for only where the plasmon lies under 5 eV.", "At 633 nm, depending on the polarisation, it reflects 60% across c and 65% along c, a contrast of 5 points.", "The absorption of a small sphere of it in water has no strong, clear peak between 0.5 and 5 eV, but rises to 59 μm² per μm³ by 5 eV. The sphere's plasmon needs ε₁ near −3.5 and a small ε₂.", "From 0.37 eV to 0.63 eV, ε₁ is negative for one polarisation and positive for another, and that is the widest of several such stretches. But to count as hyperbolic it has to be larger in size than ε₂ in both, and no such range is 0.05 eV wide. Within that stretch it comes nearest at 0.54 eV, where ε is −18 + 137i across c and 16 + 123i along c.", "The remaining notes are on the crystal's structure and ground state.", "The crystal lies 12 meV per atom above another structure of this formula, one from our own calculations in space group P4/nbm."]}, "run_times": {"this_property": ["r²SCAN single point with independent-particle optics (6 atoms, 8×8×8 k-mesh, 60 empty bands): 9.0 min on 4 vCPUs (AMD EPYC)."]}}